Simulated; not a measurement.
{"subject": "A step of wet etching: the Ge–Si bond of GeH₂(SiH₃)–SiH₃, attacked in water by HF with acetic acid, with 3 further water molecules", "context": "The cluster is a free molecule that stands for one site of SiGe, with no lattice to hold it. The etchant is met in HF diluted with acetic acid. Clusters and etchants are crossed systematically, so this needn't be a workable etch, and one step's rate isn't a film's etch rate.", "cluster_smiles": "[SiH3][GeH2:1][SiH3:2]", "etchant_smiles": "[FH:3].CC(O)=O", "numbered_atoms": "1 is the centre, 2 leaves it, and 3 or an atom like it attacks. Protons on N, O, S and halogens are free to move, so the names are of the starting forms.", "total_charge": 0, "method": {"search": "A learned potential (OrbMol-v2), with a correction for the solvent that we fitted to DFT, searched at random for the complexes, intermediates and saddles, with protons passing directly or by way of the other molecules. It kept only paths on which the named etchant breaks the named bond, though a water may bind the centre too, and which leave the cluster's other bonds whole. So an attack by another of the molecules, on another bond or on a capping group may be faster. Most of that search ran on a quicker network that we taught to copy the potential, which then refined the lowest. All structures are closed shells, so no path by way of radicals, or of the solid's own electrons and holes, was searched.", "structures_and_vibrations": "B3LYP-D4 in PySCF, in a C-PCM continuum of water with SMD's radii (but at least 2 Å for metals), then converged the lowest candidates, followed each saddle downhill to both its ends by relaxations in short steps, and gave the vibrations, by differences of its forces. Its basis is def2-SVP on H to F, and def2-TZVP on heavier atoms without the main groups' f functions, with diffuse functions on N, chalcogens and halogens. Every structure, vibration and energy here is from DFT or beyond. ", "energies": "Final energies are single points by PySCF, in the def2-TZVPD basis with density fitting, in SMD's continuum of water at 25 °C, with SMD18's radii for Br and I and at least 2 Å for each metal. Elements past Kr have def2's scalar-relativistic core potentials, and there is no other relativity, no spin–orbit coupling and no counterpoise correction. The second continuum is C-PCM, with 1.2 times the van der Waals radii (1.32 Å for H, and at least 2.4 Å for metals) and no surface tensions. The values in a vacuum are on the same structures. There most ions with two or more negative charges don't bind their last electrons, which only the basis holds in. CCSD(T) is a composite estimate of its basis limit in a vacuum, with ωB97M-V's solvation energy added: Hartree–Fock in quadruple zeta, MP2's correlation extrapolated from triple and quadruple zeta (both by PySCF), and Psi4's DLPNO-CCSD(T) less its local MP2 in triple zeta, with its normal cut-offs, but for a tight one on pairs and looser ones on triples. The bases are jun-cc-pV(n+d)Z for H, B to F and Al to Cl, cc-pwCVnZ for the d block, and aug-cc-pwCVnZ less its highest diffuse shell for the heavier p block, with core potentials from Cu on. The d block's outer cores and the heavier p block's d shells are correlated, and other cores are frozen. On 14 small reactions of ours, the local approximation was 0.014 eV (0.6% of their mean size) from canonical CCSD(T) on average, and at most 0.04 eV (3%), and bound every complex a little too weakly.", "charges_and_bond_orders": "Charges, Wiberg's bond orders (both in intrinsic atomic orbitals) and frontier levels are ωB97M-V's in SMD. Atoms are numbered by their lines in that point's own structure, and angles are in degrees.", "free_energies": "A free energy adds to each method's energy the zero-point and thermal terms of a rigid rotor and harmonic oscillator, with Grimme's free-rotor entropy for soft modes, at 1 mol/L. Each state is the lowest arrangement that was found for it, with no symmetry number or entropy of conformers, so values are for one bond. Changes of conformer and of hydrogen bonds, the moves of protons away from an intermediate's centre or within the reactants' and products' complexes, and a metal's uptake of water are all taken to be fast.", "barriers_and_rates": "The barrier is the largest rise in free energy along the path, from the separate reactants, their complex, or any intermediate that is reached before that rise's top. B3LYP-D4, with estimated thermal terms, judges which minima off the path are so reached. But where such a minimum seemed deep enough to raise the barrier, and its way in lay within about 30 kJ/mol of that top, ωB97M-V at 25 °C settles it for all methods. Every method's barrier is along the path that is lowest by ωB97M-V, which needn't be its own lowest. Rates are Eyring's, with no tunnelling or recrossing. The continuum is that of pure water at 25 °C at every temperature, which is a rough stand-in for a hot or concentrated bath, and its own entropy is counted in the energy. Bringing molecules together costs a gas's entropy here, so a barrier from the separate reactants probably grows too fast with temperature, by roughly 15 kJ/mol in 100 K, and these rates give no reliable activation energy."}, "known_errors": "These calculations missed their check against measurements, in every method. On 31 measured rates of molecules in water, ωB97M-V's barriers are 13 kJ/mol (17%) off on average, which is over a hundredfold in rate. It orders 49 of 53 clearly different pairs of molecules' rates rightly, but its differences are about as far off as the measured ones are large. Against 19 etch rates of Si, Ge and their compounds, each taken as one site's barrier, it's 27 kJ/mol (30%) off, and orders only 16 of 21 clear pairs rightly, so it doesn't predict selectivities. Its 22 activation energies are 30 kJ/mol (51%) too low on average. No molecule tested an oxidation, fluoride's attack on Si, or any bond of Si or Ge but Si–O, and nothing tested HfO₂, ZrO₂, a low-k film or any III–V compound but AlN. For bonds of Ge, ωB97M-V rightly makes SiGe slower than Si in TMAH, but with a barrier 40 kJ/mol (46%) too high. That of Ge in H₂O₂ is 57 (83%) too high, which wrongly makes it slower than Si there, though it really etches far faster. In our own tests, three new searches in place of the one, with an earlier and less thorough way of following them up, moved 102 barriers by 4 kJ/mol (6%) on average, 13 of them by over 10, and by at most 26. Converging and vibrating the structures again in a triple-zeta basis on every atom moved 21 smaller cases' barriers by 1.2 kJ/mol (1.4%) on average, and by at most 4. The forces leave out the grid's response. Adding it, on a finer grid, moved 34 structures' free energies by 0.3 kJ/mol on average (0.4% of a typical barrier), and by at most 3.", "separate_reactants": {"about": "The zero of every level is the cluster alone at 1 mol/L, and the etchant together with its waters at 1 mol/L, each in the continuum. That leaves out the coming together of C₂H₄O₂ and HF from a dilute bath, whose free energy is +5 kJ/mol by ωB97M-V at 1 mol/L, from three waters round each.", "cluster": {"centre": "Ge2", "centre's_charge": 0.05, "centre's_neighbours": [{"atoms": "Ge2–Si3", "group": "SiH₃, which leaves", "length_ang": 2.391, "bond_order": 1.0, "charge": 0.44}, {"atoms": "Ge2–Si1", "group": "SiH₃", "length_ang": 2.391, "bond_order": 1.0, "charge": 0.44, "angle_from_the_leaving_atom": 111}, {"atoms": "Ge2–H7", "group": "H", "length_ang": 1.545, "bond_order": 0.97, "charge": -0.07, "angle_from_the_leaving_atom": 109}, {"atoms": "Ge2–H8", "group": "H", "length_ang": 1.545, "bond_order": 0.97, "charge": -0.07, "angle_from_the_leaving_atom": 109}], "highest_filled_eV": -9.633, "lowest_empty_eV": 1.108}, "etchant_with_its_waters": {"molecules": "C₂H₄O₂ + HF + 3 H₂O", "highest_filled_eV": -10.749}}, "mechanism": "direct: no adduct of the new group was found to lie on the path", "lowest_path_found": [{"point": "the reactants' complex", "molecules": "C₂H₄O₂ + GeSi₂H₈ + HF + 3 H₂O", "free_energy_at_25_C_kJ_per_mol": {"ωB97M-V": 26.5, "PBE0-D3(BJ)": 26.8, "r²SCAN-D4": 27.7, "LC-ωPBE-D3(BJ)": 25.1, "ωB97M-V in C-PCM": 36.9}, "energy_without_thermal_terms_by_ωB97M-V_kJ_per_mol": -28.6, "centre": "Ge2", "centre's_charge": 0.04, "centre's_neighbours": [{"atoms": "Ge2–Si3", "group": "SiH₃, which leaves", "length_ang": 2.39, "bond_order": 1.0, "charge": 0.43}, {"atoms": "Ge2–Si1", "group": "SiH₃", "length_ang": 2.392, "bond_order": 1.0, "charge": 0.44, "angle_from_the_leaving_atom": 111}, {"atoms": "Ge2–H15", "group": "H", "length_ang": 1.539, "bond_order": 0.97, "charge": -0.07, "angle_from_the_leaving_atom": 111}, {"atoms": "Ge2–H16", "group": "H", "length_ang": 1.546, "bond_order": 0.97, "charge": -0.07, "angle_from_the_leaving_atom": 109}]}, {"point": "saddle 1", "what": "Between the two ends of its descents, Ge2–F4 forms, Ge2–Si3 breaks, H24 moves from O7 to O10, H25 moves from F4 to O9, H28 moves from O10 to Si3 and H29 moves from O9 to O8.", "unstable_mode_per_cm": "932i", "that_mode_mostly_changes": ["O10–H28", "Si3–H28"], "free_energy_at_25_C_kJ_per_mol": {"ωB97M-V": 167.1, "PBE0-D3(BJ)": 167.2, "r²SCAN-D4": 161.4, "LC-ωPBE-D3(BJ)": 173.4, "ωB97M-V in C-PCM": 181.1}, "energy_without_thermal_terms_by_ωB97M-V_kJ_per_mol": 124.8, "centre": "Ge2", "centre's_charge": 0.62, "centre's_neighbours": [{"atoms": "Ge2–Si3", "group": "SiH₃, which leaves", "length_ang": 3.226, "bond_order": 0.17, "charge": -0.04}, {"atoms": "Ge2–Si1", "group": "SiH₃", "length_ang": 2.391, "bond_order": 0.97, "charge": 0.42, "angle_from_the_leaving_atom": 84}, {"atoms": "Ge2–F4", "group": "F", "length_ang": 1.881, "bond_order": 0.49, "charge": -0.6, "hydrogen_bonds_accepted": 1, "angle_from_the_leaving_atom": 171}, {"atoms": "Ge2–H15", "group": "H", "length_ang": 1.528, "bond_order": 0.94, "charge": -0.08, "angle_from_the_leaving_atom": 87}, {"atoms": "Ge2–H16", "group": "H", "length_ang": 1.539, "bond_order": 0.93, "charge": -0.08, "angle_from_the_leaving_atom": 72}], "other_changing_bonds": [{"atoms": "Si3–H28", "length_ang": 1.95, "bond_order": 0.42}, {"atoms": "O10–H28", "length_ang": 1.171, "bond_order": 0.46}]}, {"point": "the products' complex", "molecules": "GeSiH₇OF + C₂H₄O₂ + SiH₄ + 2 H₂O", "free_energy_at_25_C_kJ_per_mol": {"ωB97M-V": 12.0, "PBE0-D3(BJ)": 38.9, "r²SCAN-D4": 28.1, "LC-ωPBE-D3(BJ)": 23.1, "ωB97M-V in C-PCM": 24.4}, "energy_without_thermal_terms_by_ωB97M-V_kJ_per_mol": -36.9, "centre": "Ge2", "centre's_charge": 0.68, "centre's_neighbours": [{"atoms": "Ge2–Si3", "group": "SiH₄, which leaves", "length_ang": 4.313, "bond_order": 0, "charge": 0.56}, {"atoms": "Ge2–Si1", "group": "SiH₃", "length_ang": 2.387, "bond_order": 0.98, "charge": 0.43}, {"atoms": "Ge2–F4", "group": "F", "length_ang": 1.906, "bond_order": 0.46, "charge": -0.62, "hydrogen_bonds_accepted": 1}, {"atoms": "Ge2–O10", "group": "OH₂", "length_ang": 2.416, "bond_order": 0.21, "charge": -0.75, "hydrogen_bonds_accepted": 0}, {"atoms": "Ge2–H15", "group": "H", "length_ang": 1.533, "bond_order": 0.95, "charge": -0.08}, {"atoms": "Ge2–H16", "group": "H", "length_ang": 1.528, "bond_order": 0.93, "charge": -0.1}]}], "barrier": {"at_25_C_kJ_per_mol": {"ωB97M-V": 167.1, "PBE0-D3(BJ)": 167.2, "r²SCAN-D4": 161.4, "LC-ωPBE-D3(BJ)": 173.4, "ωB97M-V in C-PCM": 181.1}, "range_over_the_methods_kJ_per_mol": 19.7, "that_range_as_percent_of_ωB97M-V's_barrier": 12, "by_ωB97M-V_it_runs": "from the separate reactants to saddle 1", "its_parts_by_ωB97M-V_kJ_per_mol": {"energy_in_a_vacuum": 158.5, "the_continuum": -33.7, "zero_point_energy": -8.0, "thermal_enthalpy": 3.9, "minus_T_times_entropy": 46.5}, "the_same_rise_by_the_structures'_B3LYP-D4_kJ_per_mol": 175.9}, "rates": [{"celsius": 25, "barrier_by_ωB97M-V_kJ_per_mol": 167.1, "log10_of_the_rate_per_second_with_1_mol_per_L_of_etchant_with_its_parts_together": {"ωB97M-V": -16.5, "PBE0-D3(BJ)": -16.5, "r²SCAN-D4": -15.5, "LC-ωPBE-D3(BJ)": -17.6, "ωB97M-V in C-PCM": -18.9}}, {"celsius": 80, "barrier_by_ωB97M-V_kJ_per_mol": 176.2, "log10_of_the_rate_per_second_with_1_mol_per_L_of_etchant_with_its_parts_together": {"ωB97M-V": -13.2, "PBE0-D3(BJ)": -13.2, "r²SCAN-D4": -12.3, "LC-ωPBE-D3(BJ)": -14.1, "ωB97M-V in C-PCM": -15.3}}], "net_reaction": {"about": "That bond's reaction with the neutral reagent, between separate molecules in the continuum with no explicit water, each at 1 mol/L but for water, which is pure. Against eight measured equilibria, ωB97M-V's net reactions are 28 kJ/mol (109%) too favourable for the four in which HF replaces a borate's OH, and 6 (47%) off on average for the rest. Against the NBS tables (Wagman et al., J. Phys. Chem. Ref. Data 11, Suppl. 2, 1982), ωB97M-V in SMD hydrates a lone HF 14 kJ/mol (43%) too weakly, and a water 4 kJ/mol (16%) too strongly, which by itself makes the side with HF too high.", "smiles": "F + [SiH3][GeH2][SiH3] >> [F][GeH2][SiH3] + [SiH4]", "free_energy_at_25_C_kJ_per_mol": {"ωB97M-V": -35.2, "PBE0-D3(BJ)": -17.0, "r²SCAN-D4": -30.0, "LC-ωPBE-D3(BJ)": -25.3, "CCSD(T)": -23.0, "ωB97M-V in C-PCM": -32.1}, "energy_without_thermal_terms_by_ωB97M-V_kJ_per_mol": -26.7}, "starts_in_the_search": 7967, "series": ["Ge–SiH₃, with H or SiH₃ on the centre, in which what changes is the number of SiH₃ groups on the centre", "Ge(SiH₃)–SiH₃, with H or OH on the centre, in which what changes is the number of OH groups on the centre", "Ge(SiH₃)–SiH₃, with H or F on the centre, in which what changes is the number of F groups on the centre", "MH₂ with two M′H₃ groups, one of which leaves, in which what changes is the elements M and M′", "GeH₂(SiH₃)–SiH₃ with each etchant"], "structures_ang": {"the separate cluster": ["Si -1.481 -1.152 -0.720", "Ge -0.502 0.791 0.270", "Si 1.864 0.550 0.514", "H -1.223 -2.344 0.131", "H -2.951 -0.991 -0.875", "H -0.888 -1.396 -2.061", "H -0.806 2.025 -0.609", "H -1.141 1.042 1.655", "H 2.465 1.764 1.126", "H 2.170 -0.618 1.382", "H 2.494 0.328 -0.813"], "the reactants' complex": ["Si -3.300 0.472 -1.684", "Ge -1.943 -0.826 -0.203", "Si -1.806 0.190 1.955", "F 0.288 1.115 -2.886", "C 1.155 -2.880 1.725", "C 1.649 -1.652 1.017", "O 2.059 -1.875 -0.215", "O 1.639 -0.536 1.537", "O 2.667 0.197 -1.683", "O 0.055 2.647 -1.025", "O 2.151 1.887 0.453", "H -2.852 1.890 -1.689", "H -4.717 0.436 -1.235", "H -3.232 -0.049 -3.074", "H -0.539 -1.004 -0.809", "H -2.568 -2.233 -0.063", "H -1.004 1.439 1.887", "H -3.174 0.544 2.419", "H -1.199 -0.723 2.956", "H 0.146 1.755 -2.106", "H 1.767 -3.755 1.468", "H 1.137 -2.718 2.809", "H 0.126 -3.074 1.376", "H 2.297 -1.027 -0.728", "H 1.883 0.399 -2.232", "H 2.701 0.941 -1.044", "H 0.788 2.418 -0.390", "H -0.774 2.531 -0.534", "H 2.612 2.464 1.081", "H 1.989 1.028 0.918"], "saddle 1": ["Si -0.297 -0.503 1.902", "Ge 1.583 0.919 1.500", "Si 2.968 -1.801 0.457", "F 0.972 2.489 2.336", "C -2.540 0.107 -1.774", "C -1.809 1.167 -1.008", "O -0.580 1.283 -1.015", "O -2.570 1.955 -0.282", "O -1.260 3.606 1.259", "O 1.087 -0.650 -1.701", "O -0.477 -2.752 -1.995", "H 0.034 -1.391 3.044", "H -0.644 -1.323 0.721", "H -1.458 0.346 2.272", "H 1.910 1.508 0.129", "H 2.835 0.658 2.356", "H 4.395 -1.336 0.597", "H 3.135 -3.092 -0.308", "H 2.665 -2.317 1.840", "H 0.012 -3.582 -1.875", "H -1.986 -0.153 -2.685", "H -3.565 0.419 -2.011", "H -2.589 -0.790 -1.134", "H 0.457 0.104 -1.477", "H -0.440 3.220 1.645", "H -0.967 4.399 0.784", "H 0.503 -1.461 -1.841", "H 1.743 -0.904 -0.765", "H -2.013 2.598 0.281", "H -1.102 -2.723 -1.253"], "the products' complex": ["Si -1.234 -0.740 2.669", "Ge -0.157 -1.705 0.770", "Si 2.991 -0.524 -1.932", "F -1.702 -2.363 -0.132", "C -1.014 1.238 -2.329", "C -0.727 1.725 -0.936", "O -1.601 1.429 0.009", "O 0.277 2.374 -0.647", "O -3.380 -0.347 -0.687", "O 1.813 -0.883 1.902", "O 1.786 1.806 1.608", "H -2.691 -0.610 2.420", "H -0.659 0.588 2.981", "H -1.025 -1.641 3.833", "H 0.545 -3.060 0.922", "H 0.352 -0.848 -0.387", "H 4.200 -0.404 -2.785", "H 2.968 0.590 -0.955", "H 1.781 -0.466 -2.785", "H 2.618 -1.239 1.495", "H -2.019 1.556 -2.642", "H -0.998 0.137 -2.331", "H -0.258 1.617 -3.026", "H -2.333 0.799 -0.301", "H -2.854 -1.162 -0.507", "H -4.117 -0.374 -0.058", "H 1.860 0.103 1.777", "H 1.190 2.051 0.863", "H 3.030 -1.818 -1.208", "H 1.361 2.171 2.398"]}, "run_times": ["search by a learned potential (OrbMol-v2) plus a model of solvation (30 atoms): 823 s on 32 vCPUs (AMD EPYC).", "convergence of saddles, with the descents to their ends, by B3LYP-D4 in C-PCM water, in PySCF (30 atoms): 1,424 s on 8 vCPUs (AMD EPYC).", "relaxation of the lowest candidates by B3LYP-D4 in C-PCM water, in PySCF, 2 runs (30 atoms): 531 to 629 s each on 8 vCPUs (AMD EPYC).", "vibrations by B3LYP-D4 in C-PCM water, in PySCF, 3 runs (30 atoms): 451 to 596 s each on 32 vCPUs (AMD EPYC).", "search by a learned potential (OrbMol-v2) plus a model of solvation, 2 runs (11 to 19 atoms): 19 to 799 s each on 16 vCPUs (AMD EPYC).", "relaxation of the lowest candidates by B3LYP-D4 in C-PCM water, in PySCF, 5 runs (2 to 19 atoms): 12 to 205 s each on 4 vCPUs (AMD EPYC, Intel Xeon).", "vibrations by B3LYP-D4 in C-PCM water, in PySCF, 4 runs (2 to 11 atoms): 7 to 152 s each on 4 vCPUs (AMD EPYC, Intel Xeon).", "vibrations by B3LYP-D4 in C-PCM water, in PySCF (19 atoms): 214 s on 16 vCPUs (AMD EPYC).", "search by a learned potential (OrbMol-v2) plus a model of solvation, 3 runs (2 to 8 atoms): 11 to 25 s each on 4 vCPUs (AMD EPYC).", "def2-TZVPD single points in PySCF, in four functionals in SMD water, and in ωB97M-V also in C-PCM and a vacuum, 3 runs (30 atoms): 539 to 591 s each on 8 vCPUs (AMD EPYC, Intel Xeon).", "def2-TZVPD single points in PySCF, in four functionals in SMD water, and in ωB97M-V also in C-PCM and a vacuum, 5 runs (2 to 19 atoms): 11 to 358 s each on 4 vCPUs (AMD EPYC, Intel Xeon)."]}